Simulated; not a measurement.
{"material": "amorphous HfO₂", "defect": "holes trapped by the film itself, singly and as a closed-shell pair", "method": "These results are calculated by density functional theory, in the hybrid HSE06 unless a key names another functional. The film is modelled by 6 periodic cells, with no surface, which were chosen from 12 for a low energy and a wide gap. First the learned potential PET-MAD-S 1.6 quenched them from the melt at about 70 K/ps, with springs to keep hot anions from pairing. r²SCAN then aged each by keeping whichever of over 100 local disturbances lowered it, and r²SCAN+rVV10 relaxed it to zero stress. Plain r²SCAN then relaxed its atoms once more. Each site is one cell, with the deepest trap that was found in it at each charge. A pair can lie elsewhere than a single carrier, or switch several bonds, so U needn't be one trap's. Our plane-wave PAW DFT code relaxed each charge at fixed volume and spin, first in r²SCAN (500 eV) from distorted starts and from the neighbouring charges' structures, and then in HSE06 (450 eV) from the best of those, at Γ. Spin–orbit coupling and zero-point motion are left out. Charged cells have Kumagai and Oba's correction, and vertical levels that of Gake et al., both in our own code, with the film's dielectric constants from perturbation theory in r²SCAN, at Γ in one to three of its cells.", "known_error": "In our tests, mostly on vacancies, H and main-group guests in oxides and nitrides, a site's thermodynamic level in HSE06 moved by 0.05 eV in VASP at the same structures (root mean square), by 0.2 in a cell four times as large, and by 0.2 with 60% more starts, which moved a mean of six sites by 0.1. Most hardly moved, and a few by 1 eV or more. Those starts moved HSE06's vertical levels by 0.4 eV, and formation energies in both HSE06 and r²SCAN by 0.2, apart from two sites in Si₃N₄. Where we compared them, HSE06's gaps of such cells lay from about 1.5 eV under measured ones (SiO₂ and AlN) to about 1 over (Nb₂O₅), so whether a level near an edge is in a real film's gap isn't settled.", "check_against_measurements": "In HSE06, eleven vertical levels in amorphous oxides were 0.9 eV from measured absorption, photoemission and detrapping energies (root mean square), which misses our bar of 0.6, though an absorption also has the attraction that these leave out. The error in a change was 1.2 eV, against 2.1 for predicting none. HSE06's thermodynamic levels in two silicate glasses failed against redox potentials in melts: under 80% of pairs were in order, and changes were worse than predicting none. A melt compensates each charge and these cells don't, and the errors follow the defect's charge, by about 1 eV for each unit.", "definitions": "A level is the Fermi level at which two relaxed charges are equal in energy, whatever barrier lies between them. A vertical level keeps the atoms of its first charge, and has no attraction between electron and hole. Each method's edges are its own highest filled and lowest empty levels of the same cell with nothing added. They can be tail states, and they and the film's own traps can lie on the miscoordinated atoms that a fast quench leaves. U is the level at which a charge gains an electron less that at which it loses one. A carrier counts as spread if under about half of it lies in a sphere of 15 atoms' volume. So small a cell can't hold a shallow, hydrogen-like state. A state with no unpaired electron is spin-restricted. Each method has its own state of each charge, which is the lowest that it found, except that one with a spread carrier has to be 0.7 eV lower to count. Charges that weren't tried can be lower, as the film itself can trap further carriers. A bond is any contact within 0.45 Å of the covalent radii's sum that no third atom bridges at over 80°. An atom's spin or share is that in its Voronoi cell.", "charges_tried": ["+2", "+1", "0"], "site": "5 of 6", "the_host_cells_atoms_by_number_of_bonds_in_r2scan": {"Hf": {"5": 1, "6": 17, "7": 16, "8": 1, "9": 1}, "O": {"2": 2, "3": 48, "4": 22}}, "structure_before_relaxing_made_from_the_r2scan_host": {"lattice_angstrom": [[11.121, 0.202, -0.323], [0.203, 11.042, -0.149], [-0.323, -0.149, 10.817]], "positions_angstrom": {"Hf1": [4.98, 5.27, 3.17], "Hf2": [10.66, 5.91, 9.07], "Hf3": [10.78, 9.32, 4.62], "Hf4": [8.72, 0.39, 9.89], "Hf5": [2.32, 7.56, 9.04], "Hf6": [1.1, 0.61, 3.82], "Hf7": [5.89, 2.84, 9.09], "Hf8": [9.4, 3.11, 7.99], "Hf9": [2.0, 3.44, 8.98], "Hf10": [10.93, 4.09, 4.29], "Hf11": [3.6, 10.79, 1.56], "Hf12": [7.27, 9.58, 3.83], "Hf13": [7.41, 6.51, 8.43], "Hf14": [3.95, 2.83, 0.96], "Hf15": [3.06, 3.45, 5.33], "Hf16": [5.07, 8.08, 0.46], "Hf17": [4.77, 7.04, 6.09], "Hf18": [9.9, 5.91, 1.85], "Hf19": [1.32, 6.04, 6.31], "Hf20": [1.15, 1.34, 0.29], "Hf21": [9.69, 2.65, 1.61], "Hf22": [2.74, 8.35, 3.7], "Hf23": [10.43, 8.99, 8.41], "Hf24": [6.66, 0.23, 1.15], "Hf25": [2.11, 5.66, 0.87], "Hf26": [8.87, 1.4, 5.24], "Hf27": [3.83, 10.67, 5.91], "Hf28": [0.79, 0.04, 7.75], "Hf29": [7.2, 9.42, 6.94], "Hf30": [5.41, 1.33, 4.02], "Hf31": [8.52, 8.48, 0.38], "Hf32": [6.93, 5.32, 0.62], "Hf33": [4.43, 10.72, 9.2], "Hf34": [6.43, 3.91, 5.71], "Hf35": [0.59, 8.79, 1.26], "Hf36": [8.18, 6.65, 5.09], "O37": [8.67, 4.35, 1.07], "O38": [10.14, 7.97, 1.64], "O39": [5.57, 1.1, 10.1], "O40": [9.6, 5.77, 3.84], "O41": [1.12, 7.64, 5.08], "O42": [0.56, 7.69, 10.29], "O43": [5.56, 6.47, 1.66], "O44": [5.19, 10.17, 0.38], "O45": [9.01, 8.42, 4.2], "O46": [1.25, 2.38, 4.8], "O47": [3.94, 3.25, 9.78], "O48": [5.96, 7.8, 7.59], "O49": [0.91, 9.47, 3.23], "O50": [6.46, 4.76, 9.46], "O51": [1.7, 5.43, 9.55], "O52": [2.92, 0.15, 7.9], "O53": [0.31, 6.98, 7.92], "O54": [10.58, -0.02, 9.11], "O55": [3.12, 10.57, 3.61], "O56": [3.07, 6.75, 7.3], "O57": [9.07, 7.45, 9.44], "O58": [3.5, 6.95, 0.02], "O59": [9.49, 2.67, 3.74], "O60": [3.82, 1.52, 5.39], "O61": [0.0, 3.83, 8.78], "O62": [4.81, 3.33, 3.99], "O63": [5.56, 10.47, 4.6], "O64": [1.73, 7.18, 2.15], "O65": [0.06, 5.55, 0.54], "O66": [4.97, 1.23, 2.02], "O67": [7.13, 9.21, 1.81], "O68": [4.55, 5.03, 5.66], "O69": [10.21, 1.58, 6.78], "O70": [8.44, 3.38, 6.28], "O71": [6.57, 8.01, 5.03], "O72": [6.51, 7.24, 10.26], "O73": [10.36, 2.31, -0.39], "O74": [5.53, 10.49, 7.42], "O75": [10.8, 5.14, 6.0], "O76": [7.87, 2.03, 8.84], "O77": [2.0, 3.34, 0.27], "O78": [7.16, 0.42, 3.14], "O79": [8.53, 7.67, 6.91], "O80": [7.39, 10.06, 10.35], "O81": [1.75, 4.89, 4.66], "O82": [3.7, 8.69, 5.56], "O83": [8.36, -1.0, 8.35], "O84": [6.99, 5.67, 6.59], "O85": [2.42, 1.56, 2.18], "O86": [3.38, 4.58, 2.01], "O87": [4.05, 6.82, 4.01], "O88": [1.18, 1.61, 9.02], "O89": [6.84, 5.29, 4.09], "O90": [5.77, 3.83, 1.31], "O91": [3.92, 8.78, 2.04], "O92": [2.39, 3.99, 7.09], "O93": [8.87, 5.04, 8.53], "O94": [8.27, 1.39, 0.86], "O95": [10.12, 9.84, -0.04], "O96": [8.08, 10.58, 5.48], "O97": [11.11, 1.24, 1.8], "O98": [1.44, 9.28, 8.47], "O99": [1.82, 10.35, 0.72], "O100": [5.49, 3.0, 7.24], "O101": [10.67, 9.74, 6.53], "O102": [1.69, 10.79, 5.66], "O103": [6.91, 2.06, 5.01], "O104": [10.45, 11.26, 4.11], "O105": [3.31, 0.96, -0.1], "O106": [8.13, 6.72, 1.45], "O107": [3.96, 8.71, 9.39], "O108": [11.02, 4.19, 2.27]}}, "gap_in_hse06_ev": 5.72, "gap_in_r2scan_ev": 4.56, "levels": [{"charges": "+2/+1", "above_valence_edge_in_hse06_ev": 1.58, "below_conduction_edge_in_hse06_ev": 4.14, "above_valence_edge_in_r2scan_ev": 0.57}, {"charges": "+1/0", "above_valence_edge_in_hse06_ev": 1.21, "below_conduction_edge_in_hse06_ev": 4.5, "above_valence_edge_in_r2scan_ev": 0.51}, {"charges": "+2/0", "above_valence_edge_in_hse06_ev": 1.4, "below_conduction_edge_in_hse06_ev": 4.32, "above_valence_edge_in_r2scan_ev": 0.54}], "vertical_levels": [{"from_charge": "+2", "to_charge": "+1", "above_valence_edge_in_hse06_ev": 5.57, "below_conduction_edge_in_hse06_ev": 0.15}, {"from_charge": "+1", "to_charge": "0", "above_valence_edge_in_hse06_ev": 3.0, "below_conduction_edge_in_hse06_ev": 2.72}], "u_by_charge_in_hse06_ev": {"+1": -0.37}, "gained_by_the_glass_itself_in_r2scan_ev": 0.01, "states_in_hse06": [{"charge": "+2", "unpaired_electrons": 0, "carriers": "bound", "lowest_of_the_charges_tried_at_fermi_levels": "below 1.40 eV", "correction_included_in_hse06_ev": 0.26, "new_bonds_between_anions": ["O69–O70 at 1.47 Å"], "trapped_pairs": [{"what": "two holes, in a new bond", "mainly_on": [{"atom": "O69", "bonds": "O at 1.47, Hf at 2.18, Hf at 2.22, Hf at 2.51 Å"}, {"atom": "O70", "bonds": "O at 1.47, Hf at 2.24, Hf at 2.29, Hf at 2.39 Å"}]}], "unpaired_electrons_tried_in_either_method": [0], "starts": {"HSE06": 2, "r²SCAN": 23}, "largest_force_ev_per_angstrom": 0.021, "relaxed_positions_of_atoms_that_moved_over_0.15_angstrom": {"Hf4": [8.55, 0.31, 9.8], "Hf8": [9.87, 2.9, 8.45], "Hf10": [10.69, 4.08, 4.38], "Hf13": [7.51, 6.31, 8.43], "Hf15": [2.91, 3.37, 5.3], "Hf17": [4.55, 7.04, 6.11], "Hf19": [0.99, 6.28, 6.29], "Hf26": [8.69, 1.25, 4.97], "Hf29": [7.1, 9.21, 6.92], "Hf34": [6.14, 4.03, 5.81], "Hf36": [8.31, 6.5, 5.16], "O40": [9.31, 5.53, 3.65], "O42": [0.6, 7.57, 10.37], "O46": [1.1, 2.38, 4.75], "O48": [5.94, 7.44, 7.55], "O54": [10.35, 0.12, 8.9], "O56": [2.81, 6.8, 7.25], "O59": [9.29, 2.64, 3.6], "O60": [3.78, 1.49, 5.25], "O61": [0.2, 4.05, 8.35], "O62": [4.76, 3.43, 4.1], "O65": [0.14, 5.42, 0.58], "O68": [4.4, 5.03, 5.98], "O69": [9.98, 1.55, 6.7], "O70": [9.65, 2.88, 6.17], "O73": [10.45, 2.49, -0.4], "O74": [5.43, 10.31, 7.39], "O75": [10.27, 5.67, 5.78], "O78": [7.28, 0.48, 3.29], "O81": [1.47, 4.82, 5.03], "O83": [8.22, -1.14, 8.35], "O84": [7.46, 5.24, 6.67], "O88": [0.91, 1.71, 8.99], "O89": [6.67, 5.42, 4.26], "O90": [5.77, 3.91, 1.46], "O92": [2.67, 3.26, 7.16], "O93": [9.03, 4.78, 8.79], "O95": [10.16, 9.77, -0.25], "O98": [1.34, 9.32, 8.63], "O100": [5.53, 2.85, 7.3], "O103": [6.93, 2.29, 5.13]}}, {"charge": "+1", "unpaired_electrons": 1, "carriers": "bound", "correction_included_in_hse06_ev": 0.05, "atoms_with_most_spin": [{"atom": "O70", "spin": 0.49, "bonds": "Hf at 2.17, Hf at 2.21, Hf at 2.22 Å"}, {"atom": "O69", "spin": 0.49, "bonds": "Hf at 2.11, Hf at 2.17, Hf at 2.24 Å"}], "other_minima": [{"uncorrected_energy_over_this_in_hse06_ev": 0.11, "unpaired_electrons": 1}, {"uncorrected_energy_over_this_in_hse06_ev": 0.41, "unpaired_electrons": 1}, {"uncorrected_energy_over_this_in_hse06_ev": 0.71, "unpaired_electrons": 1}], "unpaired_electrons_tried_in_either_method": [1], "starts": {"HSE06": 6, "r²SCAN": 17}, "largest_force_ev_per_angstrom": 0.041, "relaxed_positions_of_atoms_that_moved_over_0.15_angstrom": {"Hf8": [9.88, 2.91, 8.28], "Hf10": [10.65, 4.11, 4.44], "Hf13": [7.52, 6.34, 8.43], "Hf15": [2.92, 3.38, 5.31], "Hf17": [4.59, 7.06, 6.11], "Hf19": [1.01, 6.33, 6.29], "Hf29": [7.17, 9.27, 6.93], "Hf34": [6.18, 4.04, 5.78], "Hf36": [8.31, 6.56, 5.15], "O40": [9.27, 5.52, 3.66], "O41": [1.08, 7.75, 4.98], "O48": [5.96, 7.48, 7.56], "O56": [2.85, 6.81, 7.25], "O59": [9.34, 2.61, 3.61], "O60": [3.79, 1.5, 5.22], "O61": [0.23, 4.09, 8.31], "O62": [4.79, 3.44, 4.09], "O68": [4.43, 5.04, 5.97], "O69": [10.08, 1.31, 6.84], "O70": [9.54, 3.17, 6.1], "O74": [5.46, 10.33, 7.39], "O75": [10.27, 5.83, 5.74], "O81": [1.47, 4.82, 5.08], "O84": [7.44, 5.3, 6.64], "O88": [0.91, 1.74, 8.95], "O89": [6.66, 5.46, 4.25], "O90": [5.76, 3.92, 1.46], "O92": [2.72, 3.25, 7.17], "O93": [9.04, 4.81, 8.73], "O95": [10.14, 9.76, -0.17], "O100": [5.57, 2.87, 7.28], "O103": [6.98, 2.29, 5.11]}}, {"charge": "0", "unpaired_electrons": 0, "lowest_of_the_charges_tried_at_fermi_levels": "above 1.40 eV", "unpaired_electrons_tried_in_either_method": [0], "starts": {"HSE06": 2, "r²SCAN": 7}, "largest_force_ev_per_angstrom": 0.017, "relaxed_positions_of_atoms_that_moved_over_0.15_angstrom": {"Hf7": [6.04, 2.78, 9.08], "Hf8": [9.87, 2.92, 8.07], "Hf10": [10.59, 4.13, 4.48], "Hf13": [7.51, 6.37, 8.43], "Hf15": [2.92, 3.38, 5.32], "Hf17": [4.62, 7.06, 6.12], "Hf19": [1.02, 6.35, 6.29], "Hf34": [6.21, 4.04, 5.75], "O40": [9.24, 5.52, 3.66], "O41": [1.1, 7.76, 4.98], "O48": [5.95, 7.53, 7.57], "O53": [0.28, 7.03, 8.07], "O56": [2.87, 6.8, 7.25], "O59": [9.36, 2.58, 3.6], "O60": [3.79, 1.5, 5.22], "O61": [0.24, 4.1, 8.24], "O68": [4.45, 5.04, 5.94], "O69": [10.13, 1.23, 6.89], "O70": [9.39, 3.34, 6.03], "O75": [10.26, 5.94, 5.72], "O76": [7.98, 2.03, 8.71], "O81": [1.44, 4.81, 5.13], "O84": [7.36, 5.38, 6.64], "O88": [0.9, 1.75, 8.92], "O89": [6.66, 5.46, 4.22], "O90": [5.74, 3.92, 1.45], "O92": [2.75, 3.24, 7.18], "O93": [9.03, 4.84, 8.66], "O103": [6.98, 2.26, 5.1], "O108": [10.96, 4.17, 2.41]}}]}